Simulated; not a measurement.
{"formula": "Cs4Y3USe8", "space_group": "R-3m", "property": "relaxed structure and formation energy", "method": {"name": "r²SCAN+rVV10", "program": "dft", "known_error": "On compounds of Pa to Cm in our tests, with or without rVV10, it missed over 50 measured formation enthalpies by 0.07 to 0.08 eV per atom and 147 volumes by 2.2% on average."}, "notes": ["A learned potential took the relaxation's first steps, and DFT finished it. No distortion of lower symmetry was looked for, except any that an order of spins or orbitals brings, so the crystal may be unstable against one.", "The values with spin–orbit coupling rest on a further run, with no atom moved and the spins started along c. All the others leave it out. With Pa to Cm we haven't tested the coupling's effect on the formation energy against measurement, and it can differ much between functionals and between programs.", "The hull is built from a list of measured and predicted phases of these elements, in the same method. Most of those were relaxed by a learned potential and then loosely by DFT, which in a few left the potential's cell as it was.", "In our tests the cohesive energies of 22 transition metals missed by 0.4 eV per atom on average, and a compound carries its elements' errors in proportion.", "In our tests the cohesive energies of Th to Cm missed by up to 1 eV per atom.", "A label such as Cs1 counts that element's sites, in the structure's order.", "The formation energy is relative to bcc Cs, hcp Y (ferromagnetic in r²SCAN+rVV10, unlike the real metal; the moments lower that metal by about 40 meV per Y atom), α-U and trigonal Se.", "Our list of phases has no other structure of this formula, so none was compared.", "A partly filled 5f shell has several states in r²SCAN, and a calculation can end in one that is up to 0.1 eV per atom above the lowest, with another gap and another ranking of the magnetic orders.", "The moments on uranium are the spins alone, without the orbital moment, which opposes the spin and is usually as large or larger. The real moments on uranium, and their order, may be quite different, or they may vanish.", "Uranium has no stable isotope, so this crystal is radioactive.", "r²SCAN+rVV10 can choose the wrong magnetic order, or give one to a crystal that really has none."], "caution": "Some of these results are doubtful; see the notes after them.", "values": {"formation_energy_eV_per_atom": -1.934, "energy_above_hull_meV_per_atom": 6, "cohesive_energy_eV_per_atom": 4.67, "band_gap_eV": 0.1, "density_g_per_cm3": 5.33, "volume_Å3_per_atom": 32.49, "magnetic_order": "ferromagnetic", "kind_of_order_is_decided_in_this_method": false, "net_moment_μB_per_formula_unit": 3.0, "formation_energy_with_spin_orbit_eV_per_atom": -1.929, "band_gap_with_spin_orbit_eV": 0.0, "dimensions_of_bonding": 3, "is_polar": false, "nearest_neighbours_Å": {"Y–Se": 2.89, "U–Se": 2.95, "Cs–Se": 3.54}, "neighbours": {"Cs1": "6 Se at 3.54 Å", "Cs2": "6 Se at 3.58 Å", "Y": "6 Se (4 at 2.89 and 2 at 2.90 Å) [YSe₆ octahedron, angles 86 to 94°]", "U": "6 Se at 2.95 Å [USe₆ octahedron, angles 86 to 94°]", "Se1": "3 Y at 2.90 Å and 3 Cs at 3.58 Å", "Se2": "2 Y at 2.89 Å, 1 U at 2.95 Å and 3 Cs (1 at 3.54 and 2 at 3.58 Å)"}, "lowest_mixture_of_other_formulas": [{"formula": "CsYSe2", "space_group": "R-3m", "share_of_atoms": 0.75, "formation_energy_eV_per_atom": -2.045, "structure_is_by_analogy": true}, {"formula": "CsUSe2", "space_group": "P6_3/mmc", "share_of_atoms": 0.25, "formation_energy_eV_per_atom": -1.624, "structure_is_from": "Alexandria"}], "energy_above_that_mixture_meV_per_atom": 6}, "structure": {"cell": {"a": 8.49, "c": 24.981}, "sites": [["Cs", "3a", 0, 0, 0], ["Cs", "9e", 0.5, 0, 0], ["Y", "9d", 0.5, 0, 0.5], ["U", "3b", 0, 0, 0.5], ["Se", "6c", 0, 0, 0.2288], ["Se", "18h", 0.1636, 0.8364, 0.1038]], "relaxed_in": "r²SCAN+rVV10", "before_relaxation": {"source": "a calculated one from the Alexandria database", "space_group": "R-3m", "cell": {"a": 8.566, "c": 25.15}, "sites": [["Cs", "3a", 0, 0, 0], ["Cs", "9e", 0.5, 0, 0], ["Y", "9d", 0.5, 0, 0.5], ["U", "3b", 0, 0, 0.5], ["Se", "6c", 0, 0, 0.2286], ["Se", "18h", 0.1659, 0.8341, 0.1046]]}}, "notes_on_the_results": {"notes": ["Through its 6 Se, Y shares edges with 4 Y and 2 U. Through its 6 Se, U shares edges with 6 Y. That count leaves out Cs.", "The magnetic order is undecided, since the lowest states are too close to rank with confidence.", "Whether the band gap is direct is left open, since the calculated cell is nearly 4 copies of a smaller one, whose bands it folds together. r²SCAN puts the filled 5f levels of uranium too high and the empty ones too low, so the real gap may be much wider than r²SCAN's.", "With spin–orbit coupling any gap is at most 0.01 eV."]}, "run_times": {"relaxation_and_ground_state": ["The learned potential PET-OMat, first guess at the structure, which DFT may not use (16 atoms): 7 s on 4 vCPUs (Intel Xeon).", "r²SCAN+rVV10 single point (16 atoms, 25 k-points, spin-polarised): 2.9 min on 4 vCPUs (Intel Xeon).", "r²SCAN+rVV10 single point, 9 runs: from 10 s (16 atoms, 108 k-points, light settings) to 13 min (32 atoms, 64 k-points, spin-polarised, light settings) on 16 vCPUs, summing to 35 min.", "r²SCAN+rVV10 single point (32 atoms, 54 k-points, spin-polarised, light settings): 13 min on 32 vCPUs (Intel Xeon).", "r²SCAN+rVV10 relaxation (16 atoms, 108 k-points, spin-polarised, 4 steps): 79 s on 16 vCPUs (AMD EPYC).", "r²SCAN+rVV10 single point with band energies, 3 runs (16 atoms, spin-polarised): from 67 s (4×4×4 k-mesh, bands at 11 k-points) to 5.5 min (8×8×8 k-mesh, bands at 3 k-points) on 16 vCPUs, summing to 8.2 min.", "r²SCAN+rVV10+SOC single point with band energies (16 atoms, 4×4×4 k-mesh, bands at 11 k-points): 5.5 min on 16 vCPUs (Intel Xeon).", "Together these used 20 vCPU-hours."]}}